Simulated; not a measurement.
{"formula": "Ba2Ir2Sn2N", "space_group": "C2/m", "property": "orbital make-up of the electronic states", "method": {"name": "r²SCAN, with Löwdin's projections of the states", "program": "our DFT code", "known_error": "In our tests on 61 crystals, our DFT code and VASP agreed within 0.05 eV on a centre and 1 point on a share nine times in ten, but another choice of orbitals often changes a share by 10 to 60% of itself, and typically moves a centre by 0.1 eV, or by 0.3 for an early metal's d and 0.7 for a metal's p."}, "notes": ["Our DFT code projects the states on free atoms' orbitals, made orthogonal by Löwdin's method, and our own script averages over energy, so counts and shares are approximate.", "A shell's centre is the mean energy of the middle 80% of its filled states, over all its element's atoms, and its marks are the means around their 10% and 90% points. Its count includes its share of the bonds, so a formally empty shell has one too.", "What a shell has below the lowest energy that is counted, as in the 2s bands of N, O and F, is left out, so its count can be short.", "Energies are from the Fermi level, and states are counted down to −12 eV, or −17 for Ba 5p and Sn 5s. A shell may have gaps between its marks, so its centre is a mean and needn't be a level. Weight in a distant band can pull a mark far out, and the centre too.", "Densities of states are of both spins, and are converged to about 5%, except beside narrow peaks and in dips. Those at the Fermi level are averaged over about 0.1 eV, so beside a steep edge they take in its tail.", "The rest of the states lies in shells that aren't named, such as most elements' outer s, or in no orbital, as between the atoms. Most metals' empty p shells aren't projected on, so their neighbours' counts and shares take in part of that weight.", "The empty d shell of Ba is projected on for the shares, and not for the counts.", "The d shell of Ba is wide enough to take in part of the neighbours' states, so its weight at the Fermi level can be too high.", "These states are calculated without spin–orbit coupling, which would split Ba 5p, Ir 5d and Sn 5p."], "values": {"filled_shells": {"Ba 5p": {"electrons_per_atom": 6.0, "centre_eV": -13.72, "lower_mark_eV": -14.0, "upper_mark_eV": -13.4}, "Ir 5d": {"electrons_per_atom": 7.9, "centre_eV": -2.95, "lower_mark_eV": -6.2, "upper_mark_eV": -1.2}, "Sn 5s": {"electrons_per_atom": 1.6, "centre_eV": -7.52, "lower_mark_eV": -9.2, "upper_mark_eV": -3.1}, "Sn 5p": {"electrons_per_atom": 3.0, "centre_eV": -2.67, "lower_mark_eV": -4.9, "upper_mark_eV": -0.5}, "N 2p": {"electrons_per_atom": 4.1, "centre_eV": -5.57, "lower_mark_eV": -7.7, "upper_mark_eV": -1.3}}, "states_at_the_fermi_level_per_eV_per_atom": 0.54, "mean_states_per_eV_per_atom_in_ranges_from_the_fermi_level": {"−1.5 to 0 eV": 0.49, "−0.3 to 0 eV": 0.49, "0 to 0.3 eV": 0.54, "0 to 1.5 eV": 0.48}, "shares_at_the_fermi_level_percent": {"Ir 5d": 31, "Sn 5p": 25, "Ba 5d": 24, "N 2p": 8, "Sn 5s": 2, "the rest": 10}, "states_at_the_fermi_level_per_eV_per_atom_of_its_element": {"Ba 5d": 0.46, "Ir 5d": 0.59, "Sn 5s": 0.029, "Sn 5p": 0.48, "N 2p": 0.32}}, "structure": {"cell": {"a": 12.352, "b": 4.442, "c": 8.014, "beta": 124.89}, "sites": [["Ba", "4i", 0.4389, 0, 0.186], ["Ir", "4i", 0.1707, 0, 0.2296], ["Sn", "4i", 0.1936, 0, 0.5917], ["N", "2a", 0, 0, 0]], "relaxed_in": "r²SCAN", "starting_structure": "a calculated one from the Alexandria database"}, "ground_state": {"method": "r²SCAN", "program": "our DFT code", "energy_above_hull_meV_per_atom": 37, "magnetic_order": "none"}, "notes_on_the_results": {"notes": ["Within 1.5 eV of the Fermi level the density of states, per eV and atom and averaged over about 0.1 eV, is highest (0.59) at the lower end of that range. Within 1.5 eV of the Fermi level it is lowest (0.32) at +0.55 eV."]}, "run_times": {"this_property": ["Our DFT code, r²SCAN single point with density of states, 2 runs (7 atoms, 9×9×9 k-mesh, 17×17×17 k-mesh for the density of states): 73 to 75 s each on 16 vCPUs (AMD EPYC).", "Of these, the runs added for the analysis of the shells (methods run: r²SCAN) used 20 vCPU-minutes.", "Of these, the runs added for the analysis of the Fermi level (methods run: r²SCAN) used 19 vCPU-minutes.", "A calculation may also rest on runs that weren't added for it."]}}